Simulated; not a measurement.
{"formula": "Pd5TlAs", "space_group": "P4/mmm", "property": "surface energy and work function", "of": {"face": "(1 0 1)", "termination": "half a plane of Pd, with Pd at 0.73 Å and Pd at 1.03 Å beneath it as cut"}, "method": {"name": "r²SCAN on a slab", "program": "dft", "known_error": "In our r²SCAN tests, work functions were 0.2 eV too low on average and up to 0.7 (37 faces of 16 crystals), and five elements' mean surface energies within 21% of measurement; compounds' are untested."}, "notes": ["The surface stress is rough: in our test on one face of a metal, it went from 0.8 to 1.9 N/m with the mesh and the thickness.", "The cut leaves half of one plane on each side, and a face that ends in a whole plane can have very different values.", "The cut breaks 27.3 Pd–Pd (2.85 to 2.95 Å), 12.1 Pd–Tl (2.85 to 2.90 Å) and 6.1 Pd–As (2.50 Å) bonds per nm², for the two new faces together.", "The slab is bare and stoichiometric. A learned potential (PET-OMat) chose its cut and starting positions, from which r²SCAN relaxed it. A reconstruction may have been missed, and no other thickness was tried.", "The values leave out spin–orbit coupling."], "values": {"surface_energy_J_per_m2": 1.26, "work_function_eV": 4.4, "tensile_surface_stress_averaged_over_directions_N_per_m": 0.5, "outer_atoms_move_out_from_slab_middle_A": {"Pd": -0.26}}, "structure": {"cell": {"a": 4.03, "c": 7.114}, "sites": [["Pd", "1a", 0, 0, 0], ["Pd", "4i", 0, 0.5, 0.2928], ["Tl", "1c", 0.5, 0.5, 0], ["As", "1b", 0, 0, 0.5]], "relaxed_in": "r²SCAN", "starting_structure": "a calculated one from the Materials Project", "slab": {"atoms": 56, "thickness_A": 14.0, "surface_cell": {"a": 8.06, "b": 8.18, "gamma": 90.0}}}, "ground_state": {"method": "r²SCAN", "program": "dft", "energy_above_hull_meV_per_atom": 0, "magnetic_order": "none"}, "notes_on_the_results": {"notes": ["Another cut of this face gives 1.27 J/m², as the mean of its two sides."]}, "run_times": {"this_property": ["The learned potential PET-OMat, first guess at the structure, which DFT may not use (7 atoms): 7 s on 4 vCPUs (Intel Xeon).", "The learned potential PET-OMat, screening and relaxations of candidate slabs, 4 runs (at most 112 atoms): from 39 s (1 face) to 3.8 min (13 faces) on 16 vCPUs (AMD EPYC), summing to 6.4 min.", "r²SCAN relaxation in a fixed cell, 5 runs (cell with vacuum): from 25 s (28 atoms, 49 k-points, 4 steps) to 1.9 min (56 atoms, 25 k-points, 5 steps) on 16 vCPUs (AMD EPYC), summing to 5.2 min.", "r²SCAN single point, 8 runs: from 23 s (14 atoms, 10×10×10 k-mesh) to 1.8 min (56 atoms, 49 k-points, cell with vacuum) on 16 vCPUs (AMD EPYC), summing to 7.4 min.", "r²SCAN single point, 2 runs (7 atoms): 48 s (1,904 k-points) and 69 s (1,862 k-points) on 4 vCPUs (AMD EPYC).", "Together these used 5.2 vCPU-hours.", "These runs were for 5 cuts of its faces together."]}}